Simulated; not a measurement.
{"formula": "C12H14BiBr5N2", "space_group": "P2_1/c", "property": "spin–orbit splittings at the band edges", "method": {"name": "r²SCAN with spin–orbit coupling", "program": "dft", "known_error": "In our tests on 11 semiconductors with no atom heavier than tellurium, r²SCAN's split-off energies were typically 5% under the measured ones (in Carrier and Wei, arXiv:cond-mat/0403409), while its gaps are usually too narrow, and its spin splittings have had only one test against measurement (Sakano et al., arXiv:1205.3005)."}, "notes": ["The bands, and so the gap, were made self-consistent with spin–orbit coupling, with no atom moved.", "The crystal has an inversion, which with time reversal keeps every level twofold, so no band's spins are split.", "Coordinates of k are in the reciprocal axes of the conventional cell.", "The remaining notes are on the crystal's structure and ground state.", "Without spin–orbit coupling, the gap in r²SCAN+rVV10 of a compound of Pb, Bi or Po can be far wider than the real one, as it is in PbTe and Bi₂Te₃.", "With spin–orbit coupling a gap in r²SCAN+rVV10 is usually too narrow, so it needn't be nearer the real one than the gap without."], "structure": {"cell": {"a": 5.808, "b": 16.461, "c": 10.054, "beta": 101.89}, "sites": [["N", "4e", 0.4775, 0.2053, 0.4075], ["H", "4e", 0.2242, 0.2219, 0.5223], ["H", "4e", 0.2269, 0.0783, 0.5913], ["H", "4e", 0.2525, 0.5358, 0.1541], ["H", "4e", 0.2763, 0.6804, 0.2099], ["H", "4e", 0.2946, 0.1962, 0.805], ["H", "4e", 0.3917, 0.6933, 0.6791], ["H", "4e", 0.4811, 0.1723, 0.9632], ["Bi", "2a", 0, 0, 0], ["C", "4e", 0.3364, 0.1772, 0.4879], ["C", "4e", 0.3412, 0.0969, 0.5243], ["C", "4e", 0.371, 0.5732, 0.1102], ["C", "4e", 0.3814, 0.6545, 0.1432], ["C", "4e", 0.4651, 0.2083, 0.8711], ["C", "4e", 0.4926, 0.0427, 0.4779], ["Br", "2b", 0.5, 0, 0], ["Br", "4e", 0.0343, 0.1551, 0.1305], ["Br", "4e", 0.079, 0.5813, 0.7539]], "relaxed_in": "r²SCAN+rVV10", "starting_structure": "a measured one from the Crystallography Open Database"}, "values": {"r²SCAN_gap_without_the_coupling_eV": 1.67, "r²SCAN_gap_with_the_coupling_eV": 1.51, "valence_top_at": "zone-boundary point k = (0.5, 0, 0)", "conduction_bottom_at": "near k = (0.5, 0, −0.17)", "valence_spin_splitting_meV": 0, "valence_spin_splitting_coefficient_α_eV_Å": 0, "conduction_spin_splitting_meV": 0, "conduction_spin_splitting_coefficient_α_eV_Å": 0}, "ground_state": {"method": "r²SCAN+rVV10", "program": "dft", "energy_above_hull_meV_per_atom": 163, "magnetic_order": "none"}, "notes_on_the_results": {"notes": ["Without the coupling, neither edge is a threefold level that lies clear of the other bands, so no split-off energy is given."]}, "run_times": {"this_property": ["r²SCAN single point, 2 runs (68 atoms): 12 s (12 k-points) and 21 s (48 k-points) on 16 vCPUs (AMD EPYC).", "r²SCAN single point with band energies, 3 runs (68 atoms, 12 k-points): from 16 s (bands at 10 k-points) to 26 s (bands at 35 k-points) on 16 vCPUs (AMD EPYC), summing to 61 s.", "r²SCAN+SOC single point with band energies (68 atoms, 12 k-points, with a search for the band edges over many further k-points): 48 s on 16 vCPUs (AMD EPYC).", "Together these used 38 vCPU-minutes."]}}